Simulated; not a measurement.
{"material": "I4₁/amd Zr₉S₂(101) on Pnma Ni₂Si(001)", "family": "joints between two conductors", "design": {"substrate": "Ni2Si", "film": "Zr9S2", "fit": 1}, "method": "One abrupt interface between two stoichiometric slabs in vacuum, at 0 K, with the film strained to the substrate. Indices are on the axes of each space group's standard setting. Each crystal was relaxed beforehand in r²SCAN+rVV10 in VASP. The learned potential PET-MAD ranked its faces and endings, and with D3 chose the arrangement, and but for magnetic metals and some other magnets set the film's thinning and inner displacements and each slab's far face, which DFT holds as they are. r²SCAN+rVV10 in our DFT code (PAW, 480 eV, dipole correction) relaxed up to 6 Å on each side of the interface, and the same atoms of each slab alone, for up to three pairs of endings. The values are those of the pair with the highest work of separation less the cost of its two cuts, which is the potential's less what the bare slabs gain in DFT.", "check_against_measurements": {"summary": "The works were compared with published values for 30 pairs. The 6 pairs of solid elements, whose values rest on estimated surface energies, were 0.27 J/m² off (root mean square), but the 24 of a metal on a carbide, nitride or boride, mostly measured as liquid drops and then raised by 28% (the median by which the solid metals' calculated surface energies exceed their liquids' measured surface tensions), were 1.3 J/m² too high on average, and their differences hardly beat predicting none (1.15 against 1.26 J/m²). The work functions of 41 faces, nearly all of elements, were 0.31 eV off, and 0.11 eV too low on average. Works between other compounds, and the distance, are unchecked. About a fifth of the library was added after this comparison: most of its magnets, ordered alloys and semimetals, every crystal of over 24 atoms, and those with Pr, Nd or a noble gas.", "properties": {"work of separation": {"bar": "missed, with an error in a change of 1.18 J/m², against a bar of 0.45 and 1.44 for predicting no change", "least_change_taken_as_resolved": "1.45 J/m²"}, "contact potential": {"bar": "missed, with an error in a change of 0.41 eV, against a bar of 0.30 and 0.82 for predicting no change", "least_change_taken_as_resolved": "0.45 eV"}}}, "warnings": ["Only those faces of Zr₉S₂ that have small cells were tried, so it may have one of lower energy.", "Nothing tests how far the two crystals would react in time, or whether this interface could be grown. Other faces, endings or oxygen contents can give very different values."], "caution": "Some of these results are doubtful; see the notes after them.", "substrate": {"formula": "Ni2Si", "space_group": "Pnma", "lattice_lengths_A": [4.913, 3.698, 6.996], "face": "(001)", "cells_in_the_ending": 1, "outer_planes_before_relaxing": "Ni, Si at 0.6 Å, Ni at 1.0 Å, Ni at 1.9 Å", "on_the_relaxed_bare_face": "each element's outermost atom lies at a depth of 0.0 Å for Ni and 0.4 Å for Si", "bare_work_function_eV": 4.74}, "film": {"formula": "Zr9S2", "space_group": "I4_1/amd", "lattice_lengths_A": [9.785, 9.785, 19.189], "face": "(101)", "cells_in_the_ending": 1, "outer_planes_before_relaxing": "Zr₄, Zr at 0.6 Å, Zr₂S₂ at 1.4 Å, Zr₃ at 1.7 Å (the cut goes through a plane of Zr₅, and leaves it partly filled, with Zr₄)", "on_the_relaxed_bare_face": "each element's outermost atom lies at a depth of 0.0 Å for Zr and 1.0 Å for S", "note": "The lattice lengths are the unstrained crystal's, and the bare levels the strained film's.", "bare_work_function_eV": 3.52}, "fit": "1 cell of Zr₉S₂(101) on 6 of Ni₂Si(001), with [010] along [100], in 109.0 Å² and 232 atoms; the film is strained by +3.0% and +0.4% in the plane and −1.3% along its normal", "values": {"work_of_separation_J_per_m2": 4.32, "shortest_distance_across_A": 2.33, "contact_potential_eV": -1.22}, "standard_errors": {}, "definitions": {"work_of_separation_J_per_m2": "The energy to part the interface into two relaxed slabs, with the film still strained.", "shortest_distance_across_A": "The shortest distance between an atom of the substrate and one of the film.", "contact_potential_eV": "The film's work function less the substrate's, on the bare faces that join."}, "search": ["the learned potential PET-MAD, with D3's dispersion, relaxed 126 placings of 9 pairs of endings, and has a work of separation of 4.61 J/m² for this one", "Ni₂Si ends, before relaxing and in one cell of its face, in Ni, Si at 0.6 Å, Ni at 1.0 Å, Ni at 1.9 Å", "Zr₉S₂ ends, before relaxing and in one cell of its face, in Zr₄, Zr at 0.6 Å, Zr₂S₂ at 1.4 Å, Zr₃ at 1.7 Å (the cut goes through a plane of Zr₅, and leaves it partly filled, with Zr₄)"], "other_endings": ["in the same DFT with Ni₂Si ending in Ni, Si at 0.4 Å, Ni at 1.0 Å, Ni at 1.6 Å, which ranks 0.42 J/m² behind: contact potential −1.05 eV and work of separation 3.89 J/m², with a bare work function of 4.57 eV for Ni₂Si and Zr–Ni nearest across (its joined cell's furthest atom, of Ni, moved 2.54 Å; less sure, for a rearranged joined cell)", "in the same DFT with Ni₂Si ending in Si, Ni at 0.4 Å, Ni at 1.2 Å, Si at 1.6 Å, which ranks 0.55 J/m² behind: contact potential −1.47 eV and work of separation 3.81 J/m², with a bare work function of 4.99 eV for Ni₂Si and Zr–Ni nearest across (its joined cell's furthest atom, of Si, moved 1.75 Å; less sure, for a rearranged joined cell and the start of a reaction or of mixing)"], "bonding": "shortest distance across 2.33 Å (S–Ni, the film's atom first); contacts within 1.17 times their covalent radii and 0.7 Å of both atoms' shortest: S–Ni 0.9 per nm² at 2.33 Å, Zr–Ni 36.7 per nm² at 2.50–3.38 Å, Zr–Si 13.8 per nm² at 2.69–2.95 Å", "structure": {"cell_A": [[0.0, 9.826, 0.0], [-11.094, -4.913, 0.0], [0.0, 0.0, 44.8]], "symbols": "Ni Si Ni Ni Si Ni Ni Si Ni Ni Si Ni Ni Si Ni Ni Si Ni Ni Si Ni Ni Si Ni Ni Si Ni Ni Si Ni Ni Si Ni Ni Si Ni Ni Si Ni Ni Si Ni Ni Si Ni Ni Si Ni Ni Si Ni Ni Si Ni Ni Si Ni Ni Si Ni Ni Si Ni Ni Si Ni Ni Si Ni Ni Si Ni Ni Si Ni Ni Si Ni Ni Si Ni Ni Si Ni Ni Si Ni Ni Si Ni Ni Si Ni Ni Si Ni Ni Si Ni Ni Si Ni Ni Si Ni Ni Si Ni Ni Si Ni Ni Si Ni Ni Si Ni Ni Si Ni Ni Si Ni Ni Si Ni Ni Si Ni Ni Si Ni Ni Si Ni Ni Si Ni Ni Si Ni Ni Si Ni Zr S S Zr Zr Zr Zr Zr Zr Zr Zr S S Zr Zr Zr Zr Zr Zr Zr Zr S S Zr Zr Zr Zr Zr Zr Zr Zr Zr Zr Zr Zr S S Zr Zr Zr Zr Zr Zr Zr Zr S S Zr Zr Zr Zr Zr Zr Zr Zr S S Zr Zr Zr Zr Zr Zr Zr Zr S S Zr Zr Zr Zr Zr Zr Zr Zr Zr Zr Zr Zr S S Zr Zr Zr Zr Zr Zr Zr", "substrate_atoms": 144, "positions_from_the_learned_potential_A": [[-6.47, 4.71, 7.18], [-4.62, 0.96, 7.66], [-4.62, 3.28, 8.04], [-6.47, 1.69, 8.84], [-6.47, 3.92, 9.26], [-4.63, 0.26, 9.95], [-4.62, 2.71, 10.5], [-6.47, 1.48, 11.14], [-6.47, 4.1, 11.54], [-4.62, 0.84, 12.37], [-4.62, 3.48, 12.75], [-6.47, 2.25, 13.4], [-6.47, 4.7, 14.0], [-4.62, 1.03, 14.65], [-4.62, 3.31, 15.04], [-6.46, 1.64, 15.88], [-6.47, 3.92, 16.31], [-4.62, 0.26, 16.93], [-4.61, 2.73, 17.52], [-6.41, 1.52, 18.19], [-6.41, 4.14, 18.67], [-4.59, 0.8, 19.44], [-4.54, 3.91, 20.41], [-6.36, 2.34, 20.36], [-6.47, -0.21, 7.18], [-4.62, 5.88, 7.66], [-4.62, -1.63, 8.04], [-6.47, 6.6, 8.84], [-6.47, -1.0, 9.26], [-4.63, 5.17, 9.95], [-4.62, 7.62, 10.5], [-6.47, 6.39, 11.14], [-6.47, -0.81, 11.54], [-4.62, 5.75, 12.37], [-4.62, -1.43, 12.75], [-6.47, -2.67, 13.4], [-6.47, -0.21, 14.0], [-4.62, 5.94, 14.65], [-4.62, -1.6, 15.0], [-6.48, 6.57, 15.82], [-6.47, -0.96, 16.19], [-4.63, 5.15, 16.86], [-4.62, 7.61, 17.39], [-6.51, 6.32, 18.04], [-6.47, -0.79, 18.45], [-4.64, 5.8, 19.26], [-4.61, -1.56, 19.6], [-6.52, -2.78, 20.18], [-2.77, 4.71, 7.18], [-0.93, 0.96, 7.66], [-0.93, 3.28, 8.04], [-2.78, 1.69, 8.84], [-2.77, 3.92, 9.26], [-0.93, 0.26, 9.95], [-0.93, 2.71, 10.5], [-2.77, 1.48, 11.14], [-2.77, 4.1, 11.54], [-0.92, 0.84, 12.37], [-0.92, 3.48, 12.75], [-2.77, 2.25, 13.4], [-2.77, 4.7, 14.0], [-0.92, 1.03, 14.65], [-0.94, 3.3, 15.05], [-2.77, 1.65, 15.88], [-2.77, 3.92, 16.3], [-0.92, 0.27, 16.94], [-0.93, 2.73, 17.55], [-2.78, 1.53, 18.18], [-2.85, 4.14, 18.64], [-0.98, 0.85, 19.49], [-1.0, 3.54, 19.83], [-2.86, 2.35, 20.37], [-2.77, -0.21, 7.18], [-0.93, 5.88, 7.66], [-0.93, 8.19, 8.04], [-2.78, 6.6, 8.84], [-2.77, -1.0, 9.26], [-0.93, 5.17, 9.95], [-0.93, 7.62, 10.5], [-2.77, 6.39, 11.14], [-2.77, -0.81, 11.54], [-0.92, 5.75, 12.37], [-0.92, 8.4, 12.75], [-2.77, 7.16, 13.4], [-2.77, -0.21, 14.0], [-0.92, 5.94, 14.65], [-0.92, 8.23, 15.02], [-2.77, 6.58, 15.81], [-2.77, -0.96, 16.21], [-0.93, 5.16, 16.92], [-0.95, 7.63, 17.44], [-2.76, 6.3, 18.02], [-2.76, -0.73, 18.48], [-0.89, 5.77, 19.42], [-0.93, 8.27, 19.7], [-2.77, 7.08, 20.14], [-10.17, -0.21, 7.18], [-8.32, 5.88, 7.66], [-8.32, -1.63, 8.04], [-10.17, -3.22, 8.84], [-10.17, -1.0, 9.26], [-8.32, 5.17, 9.95], [-8.32, -2.21, 10.5], [-10.17, -3.44, 11.14], [-10.17, -0.81, 11.54], [-8.32, 5.75, 12.37], [-8.32, -1.43, 12.75], [-10.17, -2.67, 13.4], [-10.17, -0.21, 14.0], [-8.32, 5.94, 14.65], [-8.33, -1.61, 15.01], [-10.18, -3.26, 15.86], [-10.17, -0.97, 16.23], [-8.33, 5.15, 16.94], [-8.35, -2.23, 17.43], [-10.18, -3.48, 18.13], [-10.19, -0.71, 18.5], [-8.39, 5.69, 19.51], [-8.33, -1.51, 19.61], [-10.26, -2.61, 20.22], [-10.17, 4.71, 7.18], [-8.32, 0.96, 7.66], [-8.32, 3.28, 8.04], [-10.17, 1.69, 8.84], [-10.17, 3.92, 9.26], [-8.32, 0.26, 9.95], [-8.32, 2.71, 10.5], [-10.17, 1.48, 11.14], [-10.17, 4.1, 11.54], [-8.32, 0.84, 12.37], [-8.32, 3.48, 12.75], [-10.17, 2.25, 13.4], [-10.17, 4.7, 14.0], [-8.32, 1.03, 14.65], [-8.31, 3.31, 15.04], [-10.17, 1.65, 15.87], [-10.17, 3.94, 16.24], [-8.32, 0.24, 16.9], [-8.28, 2.72, 17.45], [-10.18, 1.56, 18.18], [-10.19, 4.11, 18.55], [-8.29, 0.91, 19.33], [-8.33, 3.36, 19.72], [-10.16, 2.29, 20.42], [-3.59, -0.48, 37.62], [-4.96, 1.71, 37.53], [-4.96, 7.17, 37.52], [-6.52, -0.47, 37.42], [-9.4, -2.02, 37.09], [-9.4, 1.08, 37.08], [-2.63, 2.54, 36.69], [-2.61, 6.35, 36.68], [-7.05, 6.31, 36.1], [-7.04, 2.57, 36.1], [-9.62, 4.44, 35.8], [-0.31, 7.09, 35.78], [-0.33, 1.8, 35.8], [-1.8, -0.47, 35.36], [-0.27, 4.44, 35.23], [-7.91, -0.47, 34.91], [-4.61, -1.95, 34.93], [-4.61, 1.0, 34.93], [-3.65, 4.44, 34.61], [-9.56, 2.0, 33.94], [-9.57, -2.94, 33.97], [-6.95, -2.73, 33.62], [-6.94, 1.8, 33.63], [-1.82, 6.69, 33.6], [-1.82, 2.19, 33.61], [-7.48, 4.44, 33.42], [-10.52, 4.45, 32.46], [-3.3, -0.47, 32.44], [-4.85, 6.23, 32.37], [-4.81, 2.65, 32.36], [-6.37, -0.46, 32.29], [-10.24, -0.48, 32.27], [-2.21, 4.43, 31.45], [-7.83, 2.23, 31.12], [-7.91, -3.16, 31.14], [-2.72, 1.77, 31.1], [-2.73, 7.1, 31.1], [-0.12, 6.89, 30.83], [-0.13, 1.97, 30.81], [-5.88, 4.45, 30.16], [-5.06, 0.95, 29.77], [-5.09, -1.92, 29.77], [-1.79, -0.47, 29.77], [-9.48, 4.43, 29.55], [-7.97, -0.46, 29.31], [-9.42, 1.78, 28.95], [-9.43, -2.71, 28.94], [-0.01, 4.44, 28.91], [-2.79, 2.78, 28.65], [-2.77, 6.14, 28.64], [-7.09, 2.64, 28.06], [-7.14, 6.25, 28.05], [-0.36, 1.2, 27.47], [-0.37, 7.66, 27.47], [-3.14, -0.46, 27.21], [-4.81, 7.11, 27.17], [-4.8, 1.78, 27.17], [-6.27, -0.48, 26.81], [-4.76, 4.46, 26.57], [-1.38, 4.44, 26.36], [-9.13, -1.93, 26.33], [-9.22, 1.0, 26.4], [-8.58, 4.29, 26.24], [-3.02, 6.85, 25.26], [-3.0, 2.02, 25.27], [-0.41, 2.13, 24.99], [-0.45, 6.74, 24.94], [-6.4, 6.33, 24.86], [-6.31, 2.55, 24.92], [-1.04, 9.33, 24.46], [-4.19, -0.51, 24.07], [-7.76, -0.08, 24.06], [-9.42, 5.65, 24.1], [-9.45, 2.56, 23.51], [-10.7, -0.47, 23.99], [-3.91, 4.44, 23.7], [-6.94, 4.5, 21.93], [-1.22, 6.85, 22.24], [-1.02, 2.23, 22.34], [-7.15, 1.94, 22.51], [-6.17, -1.71, 23.16], [-4.57, 6.7, 21.91], [-4.5, 2.0, 22.4], [-10.34, 4.73, 21.4], [-9.93, -0.05, 21.28], [-8.4, -2.55, 22.15], [-6.39, -0.22, 21.15], [-2.73, -0.29, 21.35]], "relaxed_positions_A": [[-6.47, 4.71, 7.18], [-4.62, 0.96, 7.66], [-4.62, 3.28, 8.04], [-6.47, 1.69, 8.84], [-6.47, 3.92, 9.26], [-4.63, 0.26, 9.95], [-4.62, 2.71, 10.5], [-6.47, 1.48, 11.14], [-6.47, 4.1, 11.54], [-4.62, 0.84, 12.37], [-4.62, 3.48, 12.75], [-6.47, 2.25, 13.4], [-6.47, 4.7, 14.0], [-4.62, 1.03, 14.65], [-4.63, 3.29, 15.03], [-6.47, 1.6, 15.89], [-6.47, 3.85, 16.33], [-4.62, 0.23, 16.91], [-4.62, 2.69, 17.5], [-6.42, 1.48, 18.21], [-6.43, 4.03, 18.69], [-4.6, 0.81, 19.45], [-4.58, 3.77, 20.36], [-6.41, 2.29, 20.41], [-6.47, -0.21, 7.18], [-4.62, 5.88, 7.66], [-4.62, -1.63, 8.04], [-6.47, 6.6, 8.84], [-6.47, -1.0, 9.26], [-4.63, 5.17, 9.95], [-4.62, 7.62, 10.5], [-6.47, 6.39, 11.14], [-6.47, -0.81, 11.54], [-4.62, 5.75, 12.37], [-4.62, -1.43, 12.75], [-6.47, -2.67, 13.4], [-6.47, -0.21, 14.0], [-4.62, 5.94, 14.65], [-4.62, -1.6, 15.01], [-6.48, 6.54, 15.84], [-6.47, -1.02, 16.21], [-4.63, 5.11, 16.83], [-4.62, 7.55, 17.44], [-6.51, 6.2, 18.05], [-6.46, -0.79, 18.46], [-4.64, 5.72, 19.3], [-4.6, -1.52, 19.63], [-6.52, -2.8, 20.15], [-2.77, 4.71, 7.18], [-0.93, 0.96, 7.66], [-0.93, 3.28, 8.04], [-2.78, 1.69, 8.84], [-2.77, 3.92, 9.26], [-0.93, 0.26, 9.95], [-0.93, 2.71, 10.5], [-2.77, 1.48, 11.14], [-2.77, 4.1, 11.54], [-0.92, 0.84, 12.37], [-0.92, 3.48, 12.75], [-2.77, 2.25, 13.4], [-2.77, 4.7, 14.0], [-0.92, 1.03, 14.65], [-0.94, 3.29, 15.05], [-2.77, 1.6, 15.89], [-2.77, 3.85, 16.31], [-0.92, 0.23, 16.93], [-0.91, 2.7, 17.6], [-2.79, 1.51, 18.21], [-2.84, 4.04, 18.65], [-0.99, 0.82, 19.49], [-0.99, 3.58, 19.92], [-2.82, 2.29, 20.43], [-2.77, -0.21, 7.18], [-0.93, 5.88, 7.66], [-0.93, 8.19, 8.04], [-2.78, 6.6, 8.84], [-2.77, -1.0, 9.26], [-0.93, 5.17, 9.95], [-0.93, 7.62, 10.5], [-2.77, 6.39, 11.14], [-2.77, -0.81, 11.54], [-0.92, 5.75, 12.37], [-0.92, 8.4, 12.75], [-2.77, 7.16, 13.4], [-2.77, -0.21, 14.0], [-0.92, 5.94, 14.65], [-0.92, 8.22, 15.02], [-2.76, 6.56, 15.82], [-2.77, -1.01, 16.23], [-0.93, 5.12, 16.88], [-0.97, 7.58, 17.49], [-2.77, 6.19, 18.02], [-2.77, -0.74, 18.49], [-0.89, 5.75, 19.4], [-0.96, 8.29, 19.74], [-2.78, 7.04, 20.09], [-10.17, -0.21, 7.18], [-8.32, 5.88, 7.66], [-8.32, -1.63, 8.04], [-10.17, -3.22, 8.84], [-10.17, -1.0, 9.26], [-8.32, 5.17, 9.95], [-8.32, -2.21, 10.5], [-10.17, -3.44, 11.14], [-10.17, -0.81, 11.54], [-8.32, 5.75, 12.37], [-8.32, -1.43, 12.75], [-10.17, -2.67, 13.4], [-10.17, -0.21, 14.0], [-8.32, 5.94, 14.65], [-8.33, -1.62, 15.02], [-10.18, -3.3, 15.87], [-10.17, -1.04, 16.25], [-8.33, 5.12, 16.91], [-8.33, -2.27, 17.49], [-10.18, -3.56, 18.15], [-10.18, -0.76, 18.5], [-8.39, 5.67, 19.5], [-8.32, -1.49, 19.65], [-10.27, -2.63, 20.23], [-10.17, 4.71, 7.18], [-8.32, 0.96, 7.66], [-8.32, 3.28, 8.04], [-10.17, 1.69, 8.84], [-10.17, 3.92, 9.26], [-8.32, 0.26, 9.95], [-8.32, 2.71, 10.5], [-10.17, 1.48, 11.14], [-10.17, 4.1, 11.54], [-8.32, 0.84, 12.37], [-8.32, 3.48, 12.75], [-10.17, 2.25, 13.4], [-10.17, 4.7, 14.0], [-8.32, 1.03, 14.65], [-8.31, 3.3, 15.03], [-10.17, 1.62, 15.88], [-10.18, 3.89, 16.26], [-8.33, 0.21, 16.88], [-8.3, 2.69, 17.5], [-10.17, 1.48, 18.17], [-10.2, 4.03, 18.56], [-8.29, 0.88, 19.35], [-8.36, 3.37, 19.81], [-10.2, 2.24, 20.41], [-3.56, -0.51, 37.67], [-4.93, 1.68, 37.59], [-4.93, 7.14, 37.58], [-6.49, -0.5, 37.48], [-9.37, -2.05, 37.15], [-9.37, 1.05, 37.13], [-2.6, 2.52, 36.74], [-2.58, 6.32, 36.74], [-7.02, 6.28, 36.15], [-7.02, 2.54, 36.15], [-9.59, 4.42, 35.85], [-0.28, 7.06, 35.83], [-0.3, 1.77, 35.85], [-1.77, -0.5, 35.42], [-0.25, 4.41, 35.28], [-7.88, -0.5, 34.97], [-4.58, -1.98, 34.98], [-4.58, 0.97, 34.99], [-3.63, 4.41, 34.66], [-9.53, 1.97, 33.99], [-9.54, -2.97, 34.02], [-6.92, -2.75, 33.67], [-6.91, 1.77, 33.68], [-1.79, 6.66, 33.65], [-1.79, 2.16, 33.66], [-7.45, 4.41, 33.48], [-10.49, 4.42, 32.51], [-3.27, -0.5, 32.49], [-4.82, 6.2, 32.42], [-4.78, 2.62, 32.42], [-6.34, -0.49, 32.34], [-10.21, -0.51, 32.32], [-2.18, 4.41, 31.5], [-7.8, 2.2, 31.18], [-7.88, -3.18, 31.19], [-2.69, 1.75, 31.15], [-2.7, 7.08, 31.15], [-0.09, 6.86, 30.89], [-0.1, 1.94, 30.87], [-5.85, 4.42, 30.21], [-5.03, 0.92, 29.82], [-5.06, -1.95, 29.82], [-1.76, -0.5, 29.83], [-9.45, 4.4, 29.6], [-7.94, -0.49, 29.36], [-9.39, 1.75, 29.0], [-9.4, -2.74, 29.0], [0.02, 4.41, 28.96], [-2.76, 2.75, 28.7], [-2.74, 6.11, 28.7], [-7.06, 2.61, 28.11], [-7.11, 6.22, 28.11], [-0.33, 1.18, 27.52], [-0.34, 7.64, 27.53], [-3.11, -0.49, 27.27], [-4.78, 7.08, 27.22], [-4.77, 1.75, 27.23], [-6.24, -0.51, 26.87], [-4.73, 4.43, 26.63], [-1.39, 4.41, 26.39], [-9.1, -1.96, 26.4], [-9.17, 1.0, 26.46], [-8.5, 4.34, 26.28], [-3.03, 6.79, 25.27], [-3.02, 1.98, 25.28], [-0.39, 2.09, 25.06], [-0.44, 6.72, 24.99], [-6.36, 6.3, 24.89], [-6.34, 2.51, 25.0], [-1.05, 9.29, 24.54], [-4.25, -0.61, 24.09], [-7.75, -0.15, 24.12], [-9.42, 5.57, 24.11], [-9.47, 2.49, 23.49], [-10.71, -0.49, 24.05], [-3.87, 4.38, 23.68], [-6.92, 4.46, 22.0], [-1.26, 6.8, 22.25], [-1.0, 2.23, 22.39], [-7.13, 1.9, 22.59], [-6.22, -1.79, 23.15], [-4.59, 6.67, 21.89], [-4.51, 1.95, 22.44], [-10.37, 4.69, 21.45], [-9.92, -0.07, 21.33], [-8.43, -2.6, 22.15], [-6.38, -0.25, 21.2], [-2.73, -0.31, 21.42]], "largest_force_eV_per_A": 0.03}, "notes_on_the_results": {"warnings": ["The joined cell has rearranged, moving an atom of Zr in Zr₉S₂ by 1.7 Å, and another search could end elsewhere."]}, "run_times": ["structure search with the learned potential PET-MAD and D3 (232 atoms): 1,340 s on 16 vCPUs (AMD EPYC).", "r²SCAN+rVV10 relaxation of a slab in our DFT code, 7 runs (88 to 232 atoms): 141 to 1,663 s each on 16 vCPUs (AMD EPYC, Intel Xeon).", "r²SCAN+rVV10 single point of a slab in our DFT code, 3 runs (232 atoms): 531 to 897 s each on 60 vCPUs (Intel Xeon).", "r²SCAN+rVV10 single point of a slab in our DFT code, 4 runs (88 to 144 atoms): 191 to 409 s each on 16 vCPUs (AMD EPYC)."]}